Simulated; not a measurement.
{"formula": "K6AlBi3", "space_group": "P2_1/m", "property": "relaxed structure and formation energy", "method": {"name": "r²SCAN+rVV10", "program": "dft"}, "notes": ["A learned potential took the relaxation's first steps, and DFT finished it. No distortion of lower symmetry was looked for, except any that an order of spins or orbitals brings, so the crystal may be unstable against one.", "The values with spin–orbit coupling rest on a further run, with no atom moved. All the others leave it out.", "The hull is built from a list of measured and predicted phases of these elements, in the same method. Most of those were relaxed by a learned potential and then loosely by DFT, which in a few left the potential's cell as it was.", "Without spin–orbit coupling, which lowers free atoms of Tl, Pb, Bi and Po, the cohesive energy is too high.", "A label such as K1 counts that element's sites, in the structure's order.", "The formation energy is relative to bcc K, fcc Al and rhombohedral Bi.", "Our list of phases has no other structure of this formula, so none was compared.", "Its two gaps alone don't show whether spin–orbit coupling has inverted the bands.", "Without spin–orbit coupling, the gap in r²SCAN+rVV10 of a compound of Pb, Bi or Po can be far wider than the real one, as it is in PbTe and Bi₂Te₃.", "With spin–orbit coupling a gap in r²SCAN+rVV10 is usually too narrow, unless the bands are inverted, so it needn't be nearer the real one than the gap without."], "caution": "Some of these results are doubtful; see the notes after them.", "structure": {"cell": {"a": 10.482, "b": 6.059, "c": 12.157, "beta": 100.6}, "sites": [["K", "2e", 0.0411, 0.25, 0.0789], ["K", "2e", 0.0538, 0.25, 0.4538], ["K", "2e", 0.3661, 0.25, 0.9806], ["K", "2e", 0.3784, 0.25, 0.3268], ["K", "2e", 0.4106, 0.25, 0.6323], ["K", "2e", 0.7468, 0.25, 0.2146], ["Al", "2e", 0.821, 0.25, 0.7194], ["Bi", "2e", 0.0788, 0.25, 0.776], ["Bi", "2e", 0.6682, 0.25, 0.8791], ["Bi", "2e", 0.7106, 0.25, 0.5026]], "relaxed_in": "r²SCAN+rVV10", "before_relaxation": {"source": "a guess, made by putting other elements into another crystal's structure, and relaxing or resizing it with learned potentials", "space_group": "P2_1/m", "cell": {"a": 10.647, "b": 6.153, "c": 12.269, "beta": 100.86}, "sites": [["K", "2e", 0.0286, 0.25, 0.0778], ["K", "2e", 0.0585, 0.25, 0.4572], ["K", "2e", 0.3617, 0.25, 0.9797], ["K", "2e", 0.3747, 0.25, 0.3224], ["K", "2e", 0.4169, 0.25, 0.6305], ["K", "2e", 0.7493, 0.25, 0.2202], ["Al", "2e", 0.8195, 0.25, 0.7217], ["Bi", "2e", 0.0749, 0.25, 0.7761], ["Bi", "2e", 0.6678, 0.25, 0.8795], ["Bi", "2e", 0.7104, 0.25, 0.5048]]}}, "values": {"formation_energy_eV_per_atom": -0.493, "energy_above_hull_meV_per_atom": 0, "cohesive_energy_eV_per_atom": 2.19, "band_gap_eV": 0.3, "gap_is_direct": false, "least_direct_gap_eV": 0.37, "density_g_per_cm3": 3.89, "volume_Å3_per_atom": 37.95, "magnetic_order": "none", "formation_energy_with_spin_orbit_eV_per_atom": -0.484, "band_gap_with_spin_orbit_eV": 0.14, "least_direct_gap_with_spin_orbit_eV": 0.21, "dimensions_of_bonding": 3, "is_polar": false, "nearest_neighbours_Å": {"Al–Bi": 2.66, "K–K": 3.49, "K–Bi": 3.53, "K–Al": 3.66}, "neighbours": {"K1": "6 K at 3.60 to 4.54 Å, 6 Bi at 3.77 to 4.26 Å and 2 Al at 4.00 Å", "K2": "6 K (2 at 3.49, 3 at 3.92 to 3.99 and 1 at 4.54 Å), 6 Bi (1 at 3.75, 3 at 3.88 and 2 at 4.18 Å) and 3 Al (2 at 4.04 and 1 at 4.39 Å)", "K3": "4 Bi (2 at 3.53, 1 at 3.54 and 1 at 3.60 Å) and 8 K at 3.81 to 4.45 Å", "K4": "2 Al at 3.66 Å, 7 K at 3.67 to 4.33 Å and 5 Bi (1 at 3.74, 2 at 3.88 and 2 at 3.90 Å)", "K5": "5 Bi at 3.57 to 4.17 Å, 7 K at 3.67 to 4.34 Å and 1 Al at 4.24 Å", "K6": "4 Bi (2 at 3.53, 1 at 3.59 and 1 at 4.01 Å) and 8 K at 3.76 to 4.45 Å", "Al": "3 Bi (1 at 2.66, 1 at 2.68 and 1 at 2.74 Å) and 6 K (2 at 3.66, 2 at 4.00 and 2 at 4.04 Å)", "Bi1, Bi2 and Bi3": "1 Al at 2.66 to 2.74 Å and 10 K at 3.53 to 4.26 Å"}, "lowest_mixture_of_other_formulas": [{"formula": "K3AlBi2", "space_group": "Ibam", "share_of_atoms": 0.6, "formation_energy_eV_per_atom": -0.453, "structure_is_from": "OQMD"}, {"formula": "K3Bi", "space_group": "P6_3/mmc", "share_of_atoms": 0.4, "formation_energy_eV_per_atom": -0.507, "structure_is_from": "the Materials Project"}], "energy_above_that_mixture_meV_per_atom": -19}, "notes_on_the_results": {"notes": ["With a gap as narrow as this crystal's, r²SCAN+rVV10 can put the wrong valley lowest, as it does in Ge.", "No moments survive from a start with parallel spins.", "The band gap is indirect, from the zone-boundary point k = (0.5, 0, 0) to Γ. The least direct gap lies at Γ. Here k is in the reciprocal axes of the conventional cell."], "on_the_method": {"known_error": "On compounds with a large volume per atom in our tests, it missed measured formation enthalpies by 0.06 eV per atom and volumes by 1.7% on average. Its competing phases and elements may have used any of our builds. Put on one zero, their energies agreed within 0.13 meV per atom in nine of ten, but about one magnetic run in fifty ended in another state."}}, "run_times": {"relaxation_and_ground_state": ["The learned potential PET-MAD, first guess at the structure, which DFT may not use (20 atoms): 10 s on 4 vCPUs (Intel Xeon).", "r²SCAN+rVV10 single point, 2 runs (20 atoms, spin-polarised): 6 s (18 k-points, light settings) and 32 s (12 k-points) on 16 vCPUs.", "r²SCAN+rVV10 single point, 2 runs (20 atoms, 18 k-points): 20 s (light settings) and 28 s on 4 vCPUs (Intel Xeon).", "r²SCAN+rVV10 relaxation, 2 runs (20 atoms): 19 s (24 k-points, 6 steps) and 21 s (54 k-points, 2 steps) on 16 vCPUs (Intel Xeon).", "r²SCAN+rVV10 single point with band energies, 2 runs (20 atoms, 36 k-points): 9 s (bands at 25 k-points) and 44 s (bands at 85 k-points) on 16 vCPUs.", "r²SCAN+rVV10+SOC single point with band energies, 2 runs (20 atoms, 18 k-points): 15 s (bands at 14 k-points) and 35 s (with a search for the band edges over many further k-points) on 16 vCPUs.", "Together these used 52 vCPU-minutes."]}}